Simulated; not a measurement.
{"formula": "MnS2", "space_group": "Pa-3", "property": "relaxed structure and ground state", "method": {"name": "LAK", "program": "VASP 6.6.1", "in_general": "The crystal is relaxed with density functional theory in VASP, a plane-wave PAW code, using LAK, a meta-GGA functional, with spin. DFT starts from a learned potential's guess (PET-MAD or PET-OMat) where that lies near the starting structure, and from the starting structure too where the guess goes far. A few collinear magnetic orders are tried wherever a moment survives, and the relaxation keeps the starting symmetry unless such an order lowers it. All this is at 0 K, for perfectly ordered crystals, without zero-point energy, spin–orbit coupling, a Hubbard U or long-range dispersion forces. VASP gives the energies, forces and stresses, and our own optimiser moves the atoms and the cell, with the stress corrected for the finite cutoff."}, "structure": {"cell": {"a": 6.164}, "sites": [["Mn", "4a", 0, 0, 0], ["S", "8c", 0.4025, 0.4025, 0.4025]], "relaxed_in": "LAK", "starting_structure": "a measured one from the Crystallography Open Database", "before_relaxation": {"space_group": "Pa-3", "cell": {"a": 6.097}, "sites": [["Mn", "4a", 0, 0, 0], ["S", "8c", 0.4012, 0.4012, 0.4012]]}}, "values": {"volume_Å3_per_atom": 19.52, "density_g_per_cm3": 3.38, "formation_energy_eV_per_atom": -0.777, "band_gap_eV": 1.62, "least_direct_gap_eV": 1.8, "magnetic_order": "antiferromagnetic", "net_spin_moment_μB_per_formula_unit": 0.0, "largest_atomic_spin_moment_μB": 4.39}, "measured": ["The calculation began from the structure of COD 9008044 (Zeitschrift fur Kristallographie 89 182 1934)."], "notes_on_the_results": {"notes": ["Relaxed MnS₂: space group Pa-3, 12 atoms in the primitive cell, 19.52 Å³ per atom, 3.38 g/cm³", "Neighbours: Mn has 6 S at 2.62 Å [MnS₆ octahedron, angles 87 to 93°]. S has 1 S at 2.08 Å and 3 Mn at 2.62 Å.", "Formation energy: −0.777 eV per atom, from antiferromagnetic δ-Mn (space group Im-3m, not its usual form) and orthorhombic S₈ (space group Fddd).", "Magnetism: antiferromagnetic, with no net moment. Spins are opposed in 2/3 of the Mn–Mn pairs at 4.36 Å and in 1/3 at 6.16 Å. The moments within atomic spheres, whose radii are about 0.4 of each atom's shortest bond and so grow with it, are Mn ±4.39 μB.", "This is the lowest state found from seven collinear starts. On the structure relaxed from parallel spins, rougher runs with fewer k-points give the states these energies in meV per Mn, by the share of Mn–Mn pairs that are opposed: this order (2/3 at 4.38 Å and 1/3 at 6.20 Å), −77; 2/3 at 4.38 Å and none at 6.20 Å, −75; half at 4.38 Å and all at 6.20 Å, −67; half at 4.38 Å and 2/3 at 6.20 Å, −63; parallel, 0. With each relaxed and with the full k-points, this state lies 80 meV per Mn below parallel spins. In the rougher runs, another order has nearly this one's energy, and a gap in LAK that is about 0.3 eV narrower. The list leaves out further states, from −56 up.", "This order shifts atoms by up to 0.01 Å, which is averaged out in the structure above. Before that averaging, Mn has 6 S (2 at 2.61, 3 at 2.63 and 1 at 2.64 Å).", "Band gap (LAK): 1.62 eV, indirect. The least direct gap is 1.80 eV. That is in the zone of the magnetic cell, which is twice as large as the crystal's primitive cell and folds its bands."]}, "run_times": {"this_calculation": ["The learned potential PET-OMat, first guess at the structure, which DFT may not use (12 atoms): 10 s on 4 vCPUs (Intel Xeon).", "VASP, LAK single point, 7 runs (12 atoms, spin-polarised): from 2.2 min (3×3×3 k-mesh, light settings) to 10 min (128 k-points) on 4 vCPUs (AMD EPYC), summing to 42 min.", "VASP, LAK single point, 7 runs (spin-polarised): from 4.7 min (12 atoms, 128 k-points) to 20 min (24 atoms, 64 k-points) on 16 vCPUs, summing to 72 min.", "The learned potential PET-OMat, finite-difference Hessian to precondition DFT's relaxation, 3 runs: from 9 s (12 atoms) to 10 s (24 atoms) on 4 vCPUs (Intel Xeon), summing to 29 s.", "VASP, LAK relaxation, 3 runs (spin-polarised, 4 steps): from 5.3 min (12 atoms, 3×3×3 k-mesh) to 23 min (24 atoms, 18 k-points) on 16 vCPUs, summing to 36 min.", "VASP, LAK single point with band energies (24 atoms, 64 k-points, bands at 128 k-points, spin-polarised): 94 min on 16 vCPUs (Intel Xeon).", "Together these used 57 vCPU-hours."]}}